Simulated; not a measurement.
{"formula": "SiO2", "space_group": "P4_32_12", "property": "band gap", "method": {"name": "HSE06, without phonons or spin–orbit coupling, but for the values that name the coupling", "program": "dft"}, "notes": ["The remaining notes are on the crystal's structure and ground state.", "A real form can lie above another if it is made at high pressure or temperature. DFT can also misrank two forms, as r²SCAN puts rutile above anatase, and hcp Co above bcc."], "caution": "The crystal's structure or ground state is in some doubt; see the notes after the results.", "values": {"band_gap_eV": 7.57, "gap_type": "indirect", "valence_top_at": "X", "conduction_bottom_at": "Γ", "least_direct_gap_eV": 7.61, "least_direct_gap_at": "Γ", "band_gap_with_spin_orbit_eV": 7.56}, "measured": ["Measured on SiO2 (amorphous, fused silica): band gap 9.0 eV (298 K).", "Measured on SiO2 (phase not stated): band gap 9.0 eV (indirect).", "Measured on SiO2 (hexagonal, P3121): band gap 8.9 eV (direct).", "Measured on SiO2 (P42/mnm): optical gap 8.75 eV (single crystal, 290 K, optical absorption threshold)."], "structure": {"cell": {"a": 7.527, "c": 8.645}, "sites": [["Si", "4a", 0.085, 0.085, 0], ["Si", "8b", 0.1194, 0.6749, 0.999], ["O", "8b", 0.0576, 0.3753, 0.404], ["O", "8b", 0.1191, 0.8836, 0.4521], ["O", "8b", 0.1359, 0.2057, 0.1469]], "relaxed_in": "r²SCAN", "starting_structure": "a measured one from the Crystallography Open Database"}, "ground_state": {"method": "r²SCAN", "program": "dft", "energy_above_hull_meV_per_atom": 11, "band_gap_eV": 6.36, "magnetic_order": "none"}, "notes_on_the_results": {"notes": ["The gap with spin–orbit coupling is HSE06's, less the 0.01 eV that the coupling takes from the gap in r²SCAN on this structure.", "The remaining notes are on the crystal's structure and ground state.", "The crystal lies 11 meV per atom above another structure of this formula, a measured one (COD 9005017) in space group P3_221."], "on_the_method": {"known_error": "In our tests on 19 crystals other than halides to which it gave over 6 eV, HSE06 missed the measured gap, mostly an edge of absorption, by 0.65 eV on average, and was usually too narrow."}}, "run_times": {"this_property": ["HSE06 single point with band energies (36 atoms, 3×3×3 k-mesh, bands at 2 k-points): 1.7 min on 16 vCPUs (AMD EPYC).", "r²SCAN+SOC single point with band energies (36 atoms, 3×3×3 k-mesh, with a search for the band edges): 12 min on 16 vCPUs (AMD EPYC).", "Together these used 3.7 vCPU-hours.", "Of these, the runs added for a study of the band edges with spin–orbit coupling used 3.2 vCPU-hours."]}}